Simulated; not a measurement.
{"formula": "Rb2Sc2TiS6", "space_group": "C2/m", "property": "refractive index and optical absorption", "method": {"name": "r²SCAN+rVV10 by independent particles, moved to HSE06's gap, without excitons, local fields, phonons or spin–orbit coupling", "program": "dft", "known_error": "In our tests on 54 crystals with direct gaps over 1.2 eV, it missed the refractive index measured below the gap by 3% on average, while Abbe numbers were about a quarter too high, and absorption near the edge was often only half the measured."}, "notes": ["The onsets share the error of HSE06's gap. In our tests on 150 semiconductors to which it gave 1 to 4 eV, HSE06 missed the measured gap by 0.3 eV on average, and was up to about 1 eV too narrow in ionic ones.", "The remaining notes are on the crystal's structure and ground state.", "The gap in r²SCAN+rVV10 is typically 20 to 30% too narrow, by our tests."], "values": {"refractive_index_at_long_wavelengths": 2.43, "electronic_permittivity": 5.93, "refractive_index_at_589_nm": 2.79, "refractive_index_at_589_nm_by_polarisation": {"perpendicular to the ab plane": 2.41, "along a": 2.95, "along b": 2.97}, "birefringence_at_long_wavelengths": 0.279, "birefringence_at_589_nm": 0.557, "abbe_number": null, "onset_of_direct_absorption_at_1_per_μm_eV": 2.33, "onset_above_band_gap_eV": 0.37, "onset_of_direct_absorption_at_10_per_μm_eV": 2.41, "direct_absorption_at_589_nm_per_μm": 0, "efficiency_of_an_ideal_solar_cell_0.5_μm_thick_by_direct_absorption_percent": 13.3}, "structure": {"cell": {"a": 6.378, "b": 11.01, "c": 8.037, "beta": 105.91}, "sites": [["Rb", "4g", 0, 0.17, 0], ["Sc", "4h", 0, 0.3329, 0.5], ["Ti", "2c", 0, 0, 0.5], ["S", "4i", 0.2578, 0, 0.3207], ["S", "8j", 0.2227, 0.1586, 0.6804]], "relaxed_in": "r²SCAN+rVV10", "starting_structure": "a calculated one from the Alexandria database"}, "ground_state": {"method": "r²SCAN+rVV10", "program": "dft", "energy_above_hull_meV_per_atom": 9, "magnetic_order": "none"}, "notes_on_the_results": {"notes": ["Every transition is moved up by 0.79 eV, which makes the least direct gap 2.26 eV, as in HSE06. The band gap in HSE06 is 1.96 eV, and without phonons nothing is absorbed between the two.", "The transition across r²SCAN+rVV10's least direct gap, at Γ, is weak: its Kane energy 2|p|²/m is 0.23 eV, as a mean over polarisations. That is summed over the 2 transitions within about 0.03 eV of the lowest. The first transition at that point whose mean Kane energy is 1 eV or more lies 0.12 eV higher.", "Some polarisation reaches 1 per μm at 2.29 eV, and at 2.75 eV all of them do, a spread of 0.46 eV. The first polarisation lies along b and the last perpendicular to the ab plane, 90° apart.", "Up to 9 eV, the mean ε₂, smoothed by 0.1 eV, has peaks of 5.6 at 3.3 eV, 5.3 at 4.3 eV and 7.4 at 6.1 eV.", "The mean index rises by 0.2593 from 656 to 486 nm, for an Abbe number of 6.9, which doesn't count, since the crystal absorbs at or near those wavelengths.", "Sunlight (AM1.5G) offers 15.6 mA/cm² above the band gap of 1.96 eV, of which a film 500 nm thick on a mirror, with no reflection at its front, absorbs 8.8 by direct transitions. With only the radiative loss of a perfect absorber with that gap, a film's efficiency would be 13.3%."]}, "run_times": {"this_property": ["HSE06 single point with band energies (11 atoms, 63 k-points, bands at 8 k-points): 18 s on 16 vCPUs (Intel Xeon).", "r²SCAN+rVV10 single point with independent-particle optics (11 atoms, 63 k-points, 109 bands, k·p interpolation between the k-points): 54 s on 4 vCPUs (Intel Xeon).", "r²SCAN+rVV10 single point with independent-particle optics (11 atoms, 63 k-points, 1 k-point for the optics, 32 empty bands): 26 s on 4 vCPUs (Intel Xeon).", "Together these used 10 vCPU-minutes."]}}